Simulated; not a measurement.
{"material": "amorphous Si₀.₇Al₀.₃N₁.₂₃ on GaN", "family": "amorphous insulators on GaN and silicon carbide", "design": {"channel": "GaN", "host": "Si", "guest": "Al", "share": 0.3, "nitrogen": 1}, "what": "one periodic stack of amorphous Si₀.₇Al₀.₃N₁.₂₃ and GaN(0001), with two interfaces", "formula": "Al19Ga120H18N205Si45", "method": "Quenched from the melt with the learned potential PET-MAD, and partly relaxed in r²SCAN with the channel's inner planes held. The barriers use this stack's line-up, HSE06 edges for the channel, and dielectric-dependent PBE0 edges for the vibrating glass. The channel is two mirrored halves, whose backs are capped with hydrogen and face each other across a gap.", "check_against_measurements": {"summary": "Barriers for holes were compared with 18 photoemission values from three groups, mostly of simple oxides on GaN. A change of insulator within one group's values was 0.63 eV off, against 1.03 eV for predicting no change, but among the metal oxides alone it was hardly better than predicting no change. Barriers for electrons failed the same check (1.6 eV off, no better than no change), and oxynitrides, the interface's own dipole and the other properties are unchecked.", "properties": {"barrier for holes": {"bar": "missed, with an error in a change of 0.63 eV, where 0.5 was allowed and predicting no change gives 1.03", "least_change_taken_as_resolved": "0.65 eV"}}, "failed": {"barrier for electrons": "an error in a change of 1.63 eV, against a bar of 0.50 and 1.60 for predicting no change"}}, "known_limit": "Against 12 measured cases on GaN and SiC, ten of this method's conduction edges were within about 0.8 eV, as often high as low. MgO's was about 3 eV too low, and that of an oxide of Al and Ti 1.5 eV too high. So a change in the barrier for electrons between insulators was no better than predicting none.", "caveats": ["By our own rule, a cell is partly crystallised if its cations' strongest Bragg peak is over half a perfect crystal's. Glassy ones have 0.15 to 0.4 of it, and some lie between.", "The hybrid's gaps of these glasses can miss those of real films by about 2 eV either way. Silica's is 9.9 eV against a measured 8.9 (Afanas'ev and Stesmans, 2000), and MgO's barriers on GaN are 2.3 eV for holes and 0.1 for electrons, against a measured 1.2 and 2.8 (Supardan and colleagues, 2019)."], "against_photoemission": "This very pair wasn't compared. In the check's Si₃N₄ on GaN, the barrier for holes is 0.53 eV above one group's measured value. This design may miss by another amount.", "quench_ps": 13.8, "partly_crystallised": false, "strongest_bragg_peak_of_the_cations": 0.315, "barriers_ev": {"electrons": 1.833, "holes": -0.319}, "r2scan_gap_at_one_k_point_ev": 0.708, "largest_force_left_ev_angstrom": 0.037, "structure_from_learned_potential": {"lattice_angstrom": [[9.567, 5.524, 0.0], [-9.567, 5.524, 0.0], [0.0, 0.0, 45.868]], "sites_fractional": [["Ga", 0.9964, 0.503, 0.6091], ["Ga", 0.1693, 0.8454, 0.6091], ["Ga", 0.9882, 0.9916, 0.612], ["Ga", 0.1639, 0.3449, 0.6136], ["Ga", 0.3315, 0.671, 0.6118], ["Ga", 0.3379, 0.1733, 0.6119], ["Ga", 0.5077, 0.4976, 0.6154], ["Ga", 0.6542, 0.8243, 0.6144], ["Ga", 0.5003, 0.0026, 0.6117], ["Ga", 0.6704, 0.335, 0.6089], ["Ga", 0.8413, 0.6755, 0.6114], ["Ga", 0.8335, 0.1668, 0.609], ["N", 0.1654, 0.6723, 0.5974], ["N", 0.3378, 0.007, 0.5967], ["N", 0.1617, 0.1699, 0.6015], ["N", 0.3384, 0.5033, 0.6006], ["N", 0.4978, 0.835, 0.5978], ["N", 0.5018, 0.3369, 0.5968], ["N", 0.6671, 0.6669, 0.5994], ["N", 0.823, 0.9921, 0.5982], ["N", 0.6655, 0.1648, 0.5966], ["N", 0.8328, 0.5054, 0.5959], ["N", 0.0027, 0.8403, 0.5956], ["N", 0.0002, 0.3372, 0.596], ["Ga", 0.1668, 0.6674, 0.5547], ["Ga", 0.3346, 0.0013, 0.5545], ["Ga", 0.1658, 0.167, 0.5563], ["Ga", 0.3347, 0.5002, 0.5562], ["Ga", 0.5005, 0.8339, 0.5552], ["Ga", 0.5001, 0.3344, 0.5548], ["Ga", 0.6663, 0.6664, 0.5561], ["Ga", 0.8314, 0.9978, 0.5553], ["Ga", 0.666, 0.166, 0.5543], ["Ga", 0.8333, 0.501, 0.5541], ["Ga", 1.0, 0.8339, 0.5539], ["Ga", 0.0006, 0.3339, 0.5541], ["N", 0.0, 0.5, 0.5411], ["N", 0.1667, 0.8333, 0.5411], ["N", 0.0, 0.0, 0.5411], ["N", 0.1667, 0.3333, 0.5411], ["N", 0.3333, 0.6667, 0.5411], ["N", 0.3333, 0.1667, 0.5411], ["N", 0.5, 0.5, 0.5411], ["N", 0.6667, 0.8333, 0.5411], ["N", 0.5, 0.0, 0.5411], ["N", 0.6667, 0.3333, 0.5411], ["N", 0.8333, 0.6667, 0.5411], ["N", 0.8333, 0.1667, 0.5411], ["Ga", 0.0, 0.5, 0.4985], ["Ga", 0.1667, 0.8333, 0.4985], ["Ga", 0.0, 0.0, 0.4985], ["Ga", 0.1667, 0.3333, 0.4985], ["Ga", 0.3333, 0.6667, 0.4985], ["Ga", 0.3333, 0.1667, 0.4985], ["Ga", 0.5, 0.5, 0.4985], ["Ga", 0.6667, 0.8333, 0.4985], ["Ga", 0.5, 0.0, 0.4985], ["Ga", 0.6667, 0.3333, 0.4985], ["Ga", 0.8333, 0.6667, 0.4985], ["Ga", 0.8333, 0.1667, 0.4985], ["N", 0.1667, 0.6667, 0.4845], ["N", 0.3333, 1.0, 0.4845], ["N", 0.1667, 0.1667, 0.4845], ["N", 0.3333, 0.5, 0.4845], ["N", 0.5, 0.8333, 0.4845], ["N", 0.5, 0.3333, 0.4845], ["N", 0.6667, 0.6667, 0.4845], ["N", 0.8333, 1.0, 0.4845], ["N", 0.6667, 0.1667, 0.4845], ["N", 0.8333, 0.5, 0.4845], ["N", 0.0, 0.8333, 0.4845], ["N", 1.0, 0.3333, 0.4845], ["Ga", 0.1667, 0.6667, 0.4418], ["Ga", 0.3333, 1.0, 0.4418], ["Ga", 0.1667, 0.1667, 0.4418], ["Ga", 0.3333, 0.5, 0.4418], ["Ga", 0.5, 0.8333, 0.4418], ["Ga", 0.5, 0.3333, 0.4418], ["Ga", 0.6667, 0.6667, 0.4418], ["Ga", 0.8333, 1.0, 0.4418], ["Ga", 0.6667, 0.1667, 0.4418], ["Ga", 0.8333, 0.5, 0.4418], ["Ga", 0.0, 0.8333, 0.4418], ["Ga", 1.0, 0.3333, 0.4418], ["N", 0.0, 0.5, 0.4279], ["N", 0.1667, 0.8333, 0.4279], ["N", 0.0, 0.0, 0.4279], ["N", 0.1667, 0.3333, 0.4279], ["N", 0.3333, 0.6667, 0.4279], ["N", 0.3333, 0.1667, 0.4279], ["N", 0.5, 0.5, 0.4279], ["N", 0.6667, 0.8333, 0.4279], ["N", 0.5, 0.0, 0.4279], ["N", 0.6667, 0.3333, 0.4279], ["N", 0.8333, 0.6667, 0.4279], ["N", 0.8333, 0.1667, 0.4279], ["Ga", 0.0, 0.5, 0.3852], ["Ga", 0.1667, 0.8333, 0.3852], ["Ga", 0.0, 0.0, 0.3852], ["Ga", 0.1667, 0.3333, 0.3852], ["Ga", 0.3333, 0.6667, 0.3852], ["Ga", 0.3333, 0.1667, 0.3852], ["Ga", 0.5, 0.5, 0.3852], ["Ga", 0.6667, 0.8333, 0.3852], ["Ga", 0.5, 0.0, 0.3852], ["Ga", 0.6667, 0.3333, 0.3852], ["Ga", 0.8333, 0.6667, 0.3852], ["Ga", 0.8333, 0.1667, 0.3852], ["N", 0.1667, 0.6667, 0.3713], ["N", 0.3333, 1.0, 0.3713], ["N", 0.1667, 0.1667, 0.3713], ["N", 0.3333, 0.5, 0.3713], ["N", 0.5, 0.8333, 0.3713], ["N", 0.5, 0.3333, 0.3713], ["N", 0.6667, 0.6667, 0.3713], ["N", 0.8333, 1.0, 0.3713], ["N", 0.6667, 0.1667, 0.3713], ["N", 0.8333, 0.5, 0.3713], ["N", 0.0, 0.8333, 0.3713], ["N", 1.0, 0.3333, 0.3713], ["H", 0.3333, 1.0, 0.349], ["H", 0.1667, 0.1667, 0.349], ["H", 0.3333, 0.5, 0.349], ["H", 0.5, 0.8333, 0.349], ["H", 0.6667, 0.6667, 0.349], ["H", 0.6667, 0.1667, 0.349], ["H", 0.8333, 0.5, 0.349], ["H", 0.0, 0.8333, 0.349], ["H", 1.0, 0.3333, 0.349], ["Ga", 0.0031, 0.5049, 0.0001], ["Ga", 0.1673, 0.8353, 0.9988], ["Ga", 0.9984, 0.9983, 0.0007], ["Ga", 0.1709, 0.3345, 0.9952], ["Ga", 0.3325, 0.6697, 0.9977], ["Ga", 0.3396, 0.1674, 0.9987], ["Ga", 0.5001, 0.4953, 0.9994], ["Ga", 0.6546, 0.8219, 0.0006], ["Ga", 0.5052, 0.0009, 0.9994], ["Ga", 0.6705, 0.3322, 0.0013], ["Ga", 0.832, 0.6669, 0.0013], ["Ga", 0.8398, 0.1672, 0.0008], ["N", 0.167, 0.6695, 0.0142], ["N", 0.3353, 0.9985, 0.0129], ["N", 0.1692, 0.1677, 0.0122], ["N", 0.333, 0.5, 0.0116], ["N", 0.4957, 0.8328, 0.0151], ["N", 0.5033, 0.3311, 0.0148], ["N", 0.6658, 0.6621, 0.0151], ["N", 0.8277, 0.9946, 0.0138], ["N", 0.6722, 0.1678, 0.0141], ["N", 0.8337, 0.5, 0.0143], ["N", 0.0009, 0.8325, 0.0142], ["N", 0.006, 0.3368, 0.0127], ["Ga", 0.1676, 0.6677, 0.0563], ["Ga", 0.3336, 0.9996, 0.0559], ["Ga", 0.1678, 0.1679, 0.0556], ["Ga", 0.333, 0.5003, 0.0552], ["Ga", 0.4989, 0.8329, 0.0567], ["Ga", 0.5002, 0.3332, 0.0568], ["Ga", 0.6662, 0.6659, 0.057], ["Ga", 0.832, 0.9987, 0.0566], ["Ga", 0.667, 0.1663, 0.0568], ["Ga", 0.8335, 0.5, 0.0569], ["Ga", 0.0007, 0.8332, 0.0568], ["Ga", 0.002, 0.3343, 0.0559], ["N", 0.0, 0.5, 0.0706], ["N", 0.1667, 0.8333, 0.0706], ["N", 0.0, 0.0, 0.0706], ["N", 0.1667, 0.3333, 0.0706], ["N", 0.3333, 0.6667, 0.0706], ["N", 0.3333, 0.1667, 0.0706], ["N", 0.5, 0.5, 0.0706], ["N", 0.6667, 0.8333, 0.0706], ["N", 0.5, 0.0, 0.0706], ["N", 0.6667, 0.3333, 0.0706], ["N", 0.8333, 0.6667, 0.0706], ["N", 0.8333, 0.1667, 0.0706], ["Ga", 0.0, 0.5, 0.1132], ["Ga", 0.1667, 0.8333, 0.1132], ["Ga", 0.0, 0.0, 0.1132], ["Ga", 0.1667, 0.3333, 0.1132], ["Ga", 0.3333, 0.6667, 0.1132], ["Ga", 0.3333, 0.1667, 0.1132], ["Ga", 0.5, 0.5, 0.1132], ["Ga", 0.6667, 0.8333, 0.1132], ["Ga", 0.5, 0.0, 0.1132], ["Ga", 0.6667, 0.3333, 0.1132], ["Ga", 0.8333, 0.6667, 0.1132], ["Ga", 0.8333, 0.1667, 0.1132], ["N", 0.1667, 0.6667, 0.1272], ["N", 0.3333, 1.0, 0.1272], ["N", 0.1667, 0.1667, 0.1272], ["N", 0.3333, 0.5, 0.1272], ["N", 0.5, 0.8333, 0.1272], ["N", 0.5, 0.3333, 0.1272], ["N", 0.6667, 0.6667, 0.1272], ["N", 0.8333, 1.0, 0.1272], ["N", 0.6667, 0.1667, 0.1272], ["N", 0.8333, 0.5, 0.1272], ["N", 0.0, 0.8333, 0.1272], ["N", 1.0, 0.3333, 0.1272], ["Ga", 0.1667, 0.6667, 0.1699], ["Ga", 0.3333, 1.0, 0.1699], ["Ga", 0.1667, 0.1667, 0.1699], ["Ga", 0.3333, 0.5, 0.1699], ["Ga", 0.5, 0.8333, 0.1699], ["Ga", 0.5, 0.3333, 0.1699], ["Ga", 0.6667, 0.6667, 0.1699], ["Ga", 0.8333, 1.0, 0.1699], ["Ga", 0.6667, 0.1667, 0.1699], ["Ga", 0.8333, 0.5, 0.1699], ["Ga", 0.0, 0.8333, 0.1699], ["Ga", 1.0, 0.3333, 0.1699], ["N", 0.0, 0.5, 0.1838], ["N", 0.1667, 0.8333, 0.1838], ["N", 0.0, 0.0, 0.1838], ["N", 0.1667, 0.3333, 0.1838], ["N", 0.3333, 0.6667, 0.1838], ["N", 0.3333, 0.1667, 0.1838], ["N", 0.5, 0.5, 0.1838], ["N", 0.6667, 0.8333, 0.1838], ["N", 0.5, 0.0, 0.1838], ["N", 0.6667, 0.3333, 0.1838], ["N", 0.8333, 0.6667, 0.1838], ["N", 0.8333, 0.1667, 0.1838], ["Ga", 0.0, 0.5, 0.2265], ["Ga", 0.1667, 0.8333, 0.2265], ["Ga", 0.0, 0.0, 0.2265], ["Ga", 0.1667, 0.3333, 0.2265], ["Ga", 0.3333, 0.6667, 0.2265], ["Ga", 0.3333, 0.1667, 0.2265], ["Ga", 0.5, 0.5, 0.2265], ["Ga", 0.6667, 0.8333, 0.2265], ["Ga", 0.5, 0.0, 0.2265], ["Ga", 0.6667, 0.3333, 0.2265], ["Ga", 0.8333, 0.6667, 0.2265], ["Ga", 0.8333, 0.1667, 0.2265], ["N", 0.1667, 0.6667, 0.2404], ["N", 0.3333, 1.0, 0.2404], ["N", 0.1667, 0.1667, 0.2404], ["N", 0.3333, 0.5, 0.2404], ["N", 0.5, 0.8333, 0.2404], ["N", 0.5, 0.3333, 0.2404], ["N", 0.6667, 0.6667, 0.2404], ["N", 0.8333, 1.0, 0.2404], ["N", 0.6667, 0.1667, 0.2404], ["N", 0.8333, 0.5, 0.2404], ["N", 0.0, 0.8333, 0.2404], ["N", 1.0, 0.3333, 0.2404], ["H", 0.3333, 1.0, 0.2627], ["H", 0.1667, 0.1667, 0.2627], ["H", 0.3333, 0.5, 0.2627], ["H", 0.5, 0.8333, 0.2627], ["H", 0.6667, 0.6667, 0.2627], ["H", 0.6667, 0.1667, 0.2627], ["H", 0.8333, 0.5, 0.2627], ["H", 0.0, 0.8333, 0.2627], ["H", 1.0, 0.3333, 0.2627], ["N", 0.0808, 0.7833, 0.8513], ["N", 0.0223, 0.1337, 0.7995], ["N", 0.0367, 0.8252, 0.7043], ["N", 0.1402, 0.8422, 0.9531], ["Si", 0.2277, 0.3851, 0.8056], ["N", 0.5282, 0.4683, 0.9583], ["N", 0.9577, 0.9644, 0.6555], ["N", 0.0019, 0.547, 0.9594], ["N", 0.9612, 0.3483, 0.9075], ["N", 0.0274, 0.1567, 0.7012], ["N", 0.6877, 0.3342, 0.6502], ["Si", 0.8348, 0.511, 0.7682], ["Si", 0.0719, 0.9046, 0.8314], ["N", 0.7239, 0.3446, 0.754], ["N", 0.9465, 0.1795, 0.7479], ["Si", 0.2887, 0.7494, 0.7275], ["N", 0.8919, 0.1757, 0.8554], ["Si", 0.9792, 0.4992, 0.8944], ["Si", 0.6317, 0.7976, 0.9008], ["Si", 0.0651, 0.0119, 0.7846], ["N", 0.1674, 0.3345, 0.953], ["N", 0.7741, 0.607, 0.8604], ["N", 0.3811, 0.3421, 0.7964], ["Si", 0.9742, 0.8312, 0.9438], ["Si", 0.322, 0.4717, 0.8614], ["Si", 0.5431, 0.16, 0.8376], ["N", 0.8521, 0.2854, 0.6986], ["Al", 0.0596, 0.0404, 0.8922], ["Si", 0.174, 0.9396, 0.7262], ["Si", 0.5268, 0.3202, 0.9452], ["N", 0.6559, 0.6692, 0.8065], ["N", 0.6822, 0.6977, 0.7028], ["Si", 0.8717, 0.0203, 0.9406], ["Al", 0.1216, 0.647, 0.8406], ["N", 0.4014, 0.0357, 0.9046], ["N", 0.3121, 0.6917, 0.653], ["Si", 0.1374, 0.5632, 0.7741], ["Si", 0.3419, 0.0176, 0.6667], ["N", 0.4115, 0.1806, 0.8529], ["N", 0.18, 0.8763, 0.6522], ["Si", 0.0095, 0.8442, 0.668], ["Al", 0.1449, 0.6928, 0.6633], ["N", 0.9567, 0.4894, 0.8548], ["N", 0.9999, 0.5641, 0.756], ["N", 0.2539, 0.3278, 0.7419], ["N", 0.7619, 0.9661, 0.8178], ["N", 0.5829, 0.0652, 0.7442], ["Si", 0.8143, 0.6915, 0.7939], ["N", 0.1377, 0.641, 0.9066], ["Si", 0.3993, 0.1803, 0.8899], ["N", 0.4504, 0.8312, 0.7081], ["Si", 0.9585, 0.3465, 0.6645], ["N", 0.6306, 0.6443, 0.9093], ["N", 0.2186, 0.3244, 0.8403], ["Si", 0.5428, 0.6034, 0.6805], ["Si", 0.4662, 0.825, 0.6701], ["Al", 0.281, 0.0272, 0.9341], ["Si", 0.4716, 0.1263, 0.7253], ["N", 0.9703, 0.1317, 0.9117], ["Si", 0.6952, 0.1528, 0.944], ["Al", 0.3486, 0.0303, 0.7806], ["N", 0.6499, 0.8236, 0.8649], ["N", 0.122, 0.3556, 0.6569], ["Al", 0.6633, 0.5065, 0.8935], ["N", 0.5666, 0.7341, 0.9639], ["Si", 0.8027, 0.4901, 0.8405], ["Si", 0.4876, 0.5182, 0.8112], ["N", 0.8491, 0.1793, 0.6502], ["N", 0.3051, 0.4744, 0.898], ["Si", 0.8791, 0.1529, 0.7141], ["Si", 0.659, 0.1869, 0.7757], ["Al", 0.6424, 0.8291, 0.792], ["N", 0.4997, 0.8273, 0.8129], ["Si", 0.6165, 0.9207, 0.8398], ["Si", 0.5272, 0.0009, 0.8937], ["N", 0.523, 0.3342, 0.9074], ["N", 0.1595, 0.6501, 0.7008], ["Al", 0.3036, 0.6453, 0.8953], ["Si", 0.6608, 0.6669, 0.7401], ["Si", 0.6024, 0.9233, 0.7298], ["Si", 0.154, 0.6865, 0.9436], ["N", 0.3149, 0.7231, 0.9576], ["N", 0.8907, 0.694, 0.6511], ["Al", 0.2383, 0.5306, 0.6778], ["Si", 0.4014, 0.3326, 0.7586], ["N", 0.3847, 0.1757, 0.9587], ["Si", 0.8643, 0.1832, 0.8914], ["Al", 0.8288, 0.519, 0.6647], ["Si", 0.0984, 0.1793, 0.7347], ["Al", 0.2987, 0.2104, 0.8286], ["N", 0.5941, 0.7791, 0.6577], ["N", 0.8508, 0.535, 0.908], ["N", 0.9902, 0.5069, 0.6518], ["N", 0.362, 0.5546, 0.8011], ["N", 0.7915, 0.6455, 0.7574], ["Si", 0.4917, 0.8278, 0.947], ["Si", 0.5361, 0.3165, 0.6662], ["Al", 0.9478, 0.7254, 0.8815], ["N", 0.5214, 0.1234, 0.8004], ["Si", 0.7529, 0.3565, 0.7167], ["N", 0.4881, 0.5151, 0.8488], ["Si", 0.9229, 0.0638, 0.8333], ["N", 0.3832, 0.542, 0.6975], ["Si", 0.9551, 0.2309, 0.7823], ["N", 0.9837, 0.8605, 0.9076], ["N", 0.0191, 0.0033, 0.8521], ["Al", 0.2898, 0.3388, 0.9232], ["N", 0.8278, 0.5171, 0.7037], ["N", 0.3235, 0.0288, 0.7033], ["N", 0.698, 0.3141, 0.8429], ["N", 0.8114, 0.2295, 0.7951], ["N", 0.6955, 0.1289, 0.9065], ["N", 0.8182, 0.6625, 0.9568], ["N", 0.8585, 0.1707, 0.957], ["N", 0.2863, 0.6216, 0.8537], ["N", 0.9569, 0.8503, 0.8005], ["Si", 0.3459, 0.684, 0.8178], ["Al", 0.759, 0.8666, 0.6826], ["Si", 0.6313, 0.6381, 0.9464], ["N", 0.5387, 0.4752, 0.6577], ["N", 0.5581, 0.0029, 0.959], ["N", 0.0957, 0.3956, 0.7882], ["N", 0.2431, 0.1553, 0.9058], ["Si", 0.3487, 0.5095, 0.7345], ["N", 0.1091, 0.0347, 0.7478], ["Al", 0.6844, 0.1669, 0.6703], ["N", 0.6405, 0.8151, 0.7519], ["N", 0.7286, 0.9096, 0.9256], ["N", 0.2508, 0.8669, 0.7482], ["N", 0.9665, 0.9667, 0.9603], ["Al", 0.8466, 0.2883, 0.8347], ["N", 0.4953, 0.9935, 0.6567], ["N", 0.83, 0.5484, 0.8049], ["Al", 0.6589, 0.6774, 0.8493], ["N", 0.5017, 0.5124, 0.7474], ["N", 0.5849, 0.2478, 0.6993], ["Si", 0.8438, 0.5141, 0.9456], ["N", 0.3859, 0.1764, 0.652], ["N", 0.5559, 0.0226, 0.8562], ["N", 0.1966, 0.673, 0.8036], ["Si", 0.0179, 0.2842, 0.9354], ["Al", 0.9963, 0.6432, 0.7198], ["N", 0.7334, 0.0009, 0.7029], ["N", 0.4769, 0.8192, 0.9075], ["N", 0.2752, 0.609, 0.7478], ["N", 0.6958, 0.3302, 0.9551], ["N", 0.2083, 0.0335, 0.8065], ["Al", 0.0167, 0.1516, 0.6635], ["N", 0.4127, 0.1863, 0.7525]]}, "structure_after_r2scan": {"lattice_angstrom": [[9.567, 5.524, 0.0], [-9.567, 5.524, 0.0], [0.0, 0.0, 45.868]], "sites_fractional": [["Ga", 0.9966, 0.5021, 0.6095], ["Ga", 0.1694, 0.8446, 0.6096], ["Ga", 0.9875, 0.9896, 0.6125], ["Ga", 0.1639, 0.3441, 0.6141], ["Ga", 0.3316, 0.6705, 0.6121], ["Ga", 0.3386, 0.1724, 0.6124], ["Ga", 0.5081, 0.4962, 0.6158], ["Ga", 0.6534, 0.8225, 0.6146], ["Ga", 0.5004, 0.0013, 0.6122], ["Ga", 0.6708, 0.3339, 0.6095], ["Ga", 0.8414, 0.6743, 0.6117], ["Ga", 0.8338, 0.1657, 0.6095], ["N", 0.1655, 0.6715, 0.5975], ["N", 0.338, 0.0061, 0.5969], ["N", 0.162, 0.1688, 0.6018], ["N", 0.3384, 0.5025, 0.6008], ["N", 0.4979, 0.8343, 0.5979], ["N", 0.5022, 0.3358, 0.597], ["N", 0.6671, 0.666, 0.5995], ["N", 0.8232, 0.9911, 0.5984], ["N", 0.6657, 0.1639, 0.5969], ["N", 0.833, 0.5044, 0.5961], ["N", 0.0031, 0.8394, 0.5958], ["N", 0.0006, 0.3367, 0.5962], ["Ga", 0.1667, 0.6674, 0.5549], ["Ga", 0.3347, 0.0012, 0.5547], ["Ga", 0.1657, 0.167, 0.5565], ["Ga", 0.3347, 0.5, 0.5565], ["Ga", 0.5005, 0.834, 0.5553], ["Ga", 0.5002, 0.3344, 0.555], ["Ga", 0.6663, 0.6664, 0.5562], ["Ga", 0.8313, 0.9976, 0.5555], ["Ga", 0.6659, 0.1658, 0.5546], ["Ga", 0.8333, 0.501, 0.5543], ["Ga", 0.0001, 0.8339, 0.5541], ["Ga", 0.0006, 0.3339, 0.5544], ["N", 0.0, 0.5, 0.5411], ["N", 0.1667, 0.8333, 0.5411], ["N", 0.0, 0.0, 0.5411], ["N", 0.1667, 0.3333, 0.5411], ["N", 0.3333, 0.6667, 0.5411], ["N", 0.3333, 0.1667, 0.5411], ["N", 0.5, 0.5, 0.5411], ["N", 0.6667, 0.8333, 0.5411], ["N", 0.5, 0.0, 0.5411], ["N", 0.6667, 0.3333, 0.5411], ["N", 0.8333, 0.6667, 0.5411], ["N", 0.8333, 0.1667, 0.5411], ["Ga", 0.0, 0.5, 0.4985], ["Ga", 0.1667, 0.8333, 0.4985], ["Ga", 0.0, 0.0, 0.4985], ["Ga", 0.1667, 0.3333, 0.4985], ["Ga", 0.3333, 0.6667, 0.4985], ["Ga", 0.3333, 0.1667, 0.4985], ["Ga", 0.5, 0.5, 0.4985], ["Ga", 0.6667, 0.8333, 0.4985], ["Ga", 0.5, 0.0, 0.4985], ["Ga", 0.6667, 0.3333, 0.4985], ["Ga", 0.8333, 0.6667, 0.4985], ["Ga", 0.8333, 0.1667, 0.4985], ["N", 0.1667, 0.6667, 0.4845], ["N", 0.3333, 1.0, 0.4845], ["N", 0.1667, 0.1667, 0.4845], ["N", 0.3333, 0.5, 0.4845], ["N", 0.5, 0.8333, 0.4845], ["N", 0.5, 0.3333, 0.4845], ["N", 0.6667, 0.6667, 0.4845], ["N", 0.8333, 1.0, 0.4845], ["N", 0.6667, 0.1667, 0.4845], ["N", 0.8333, 0.5, 0.4845], ["N", 0.0, 0.8333, 0.4845], ["N", 1.0, 0.3333, 0.4845], ["Ga", 0.1667, 0.6667, 0.4418], ["Ga", 0.3333, 1.0, 0.4418], ["Ga", 0.1667, 0.1667, 0.4418], ["Ga", 0.3333, 0.5, 0.4418], ["Ga", 0.5, 0.8333, 0.4418], ["Ga", 0.5, 0.3333, 0.4418], ["Ga", 0.6667, 0.6667, 0.4418], ["Ga", 0.8333, 1.0, 0.4418], ["Ga", 0.6667, 0.1667, 0.4418], ["Ga", 0.8333, 0.5, 0.4418], ["Ga", 0.0, 0.8333, 0.4418], ["Ga", 1.0, 0.3333, 0.4418], ["N", 0.0, 0.5, 0.4279], ["N", 0.1667, 0.8333, 0.4279], ["N", 0.0, 0.0, 0.4279], ["N", 0.1667, 0.3333, 0.4279], ["N", 0.3333, 0.6667, 0.4279], ["N", 0.3333, 0.1667, 0.4279], ["N", 0.5, 0.5, 0.4279], ["N", 0.6667, 0.8333, 0.4279], ["N", 0.5, 0.0, 0.4279], ["N", 0.6667, 0.3333, 0.4279], ["N", 0.8333, 0.6667, 0.4279], ["N", 0.8333, 0.1667, 0.4279], ["Ga", 0.0, 0.5, 0.3852], ["Ga", 0.1667, 0.8333, 0.3852], ["Ga", 0.0, 0.0, 0.3852], ["Ga", 0.1667, 0.3333, 0.3852], ["Ga", 0.3333, 0.6667, 0.3852], ["Ga", 0.3333, 0.1667, 0.3852], ["Ga", 0.5, 0.5, 0.3852], ["Ga", 0.6667, 0.8333, 0.3852], ["Ga", 0.5, 0.0, 0.3852], ["Ga", 0.6667, 0.3333, 0.3852], ["Ga", 0.8333, 0.6667, 0.3852], ["Ga", 0.8333, 0.1667, 0.3852], ["N", 0.1667, 0.6667, 0.3713], ["N", 0.3333, 1.0, 0.3713], ["N", 0.1667, 0.1667, 0.3713], ["N", 0.3333, 0.5, 0.3713], ["N", 0.5, 0.8333, 0.3713], ["N", 0.5, 0.3333, 0.3713], ["N", 0.6667, 0.6667, 0.3713], ["N", 0.8333, 1.0, 0.3713], ["N", 0.6667, 0.1667, 0.3713], ["N", 0.8333, 0.5, 0.3713], ["N", 0.0, 0.8333, 0.3713], ["N", 1.0, 0.3333, 0.3713], ["H", 0.3333, 1.0, 0.349], ["H", 0.1667, 0.1667, 0.349], ["H", 0.3333, 0.5, 0.349], ["H", 0.5, 0.8333, 0.349], ["H", 0.6667, 0.6667, 0.349], ["H", 0.6667, 0.1667, 0.349], ["H", 0.8333, 0.5, 0.349], ["H", 0.0, 0.8333, 0.349], ["H", 1.0, 0.3333, 0.349], ["Ga", 0.0039, 0.5046, 0.0003], ["Ga", 0.1676, 0.8348, 0.9988], ["Ga", 0.9969, 0.9967, 0.0007], ["Ga", 0.1697, 0.3326, 0.9952], ["Ga", 0.3347, 0.67, 0.9972], ["Ga", 0.3398, 0.1669, 0.999], ["Ga", 0.5004, 0.4949, 0.9997], ["Ga", 0.6541, 0.8193, 0.0014], ["Ga", 0.5046, 0.9996, 0.9995], ["Ga", 0.6701, 0.3312, 0.0012], ["Ga", 0.8326, 0.6657, 0.0015], ["Ga", 0.8385, 0.1656, 0.0009], ["N", 0.1682, 0.6695, 0.0141], ["N", 0.3352, 0.9977, 0.0131], ["N", 0.1683, 0.1661, 0.0122], ["N", 0.3327, 0.4988, 0.0116], ["N", 0.4961, 0.8324, 0.0154], ["N", 0.5033, 0.3304, 0.0151], ["N", 0.6669, 0.6606, 0.0156], ["N", 0.8271, 0.9936, 0.014], ["N", 0.6718, 0.1672, 0.0142], ["N", 0.8339, 0.4989, 0.0143], ["N", 0.0012, 0.8317, 0.0142], ["N", 0.0053, 0.3355, 0.0126], ["Ga", 0.1678, 0.6679, 0.0562], ["Ga", 0.3335, 0.9994, 0.0559], ["Ga", 0.1676, 0.1678, 0.0554], ["Ga", 0.3327, 0.5001, 0.0551], ["Ga", 0.4986, 0.8329, 0.0568], ["Ga", 0.5003, 0.3331, 0.0569], ["Ga", 0.6664, 0.6656, 0.0573], ["Ga", 0.8319, 0.9987, 0.0565], ["Ga", 0.6669, 0.1664, 0.0567], ["Ga", 0.8334, 0.4998, 0.0568], ["Ga", 0.0007, 0.8331, 0.0567], ["Ga", 0.0019, 0.3342, 0.0558], ["N", 0.0, 0.5, 0.0706], ["N", 0.1667, 0.8333, 0.0706], ["N", 0.0, 0.0, 0.0706], ["N", 0.1667, 0.3333, 0.0706], ["N", 0.3333, 0.6667, 0.0706], ["N", 0.3333, 0.1667, 0.0706], ["N", 0.5, 0.5, 0.0706], ["N", 0.6667, 0.8333, 0.0706], ["N", 0.5, 0.0, 0.0706], ["N", 0.6667, 0.3333, 0.0706], ["N", 0.8333, 0.6667, 0.0706], ["N", 0.8333, 0.1667, 0.0706], ["Ga", 0.0, 0.5, 0.1132], ["Ga", 0.1667, 0.8333, 0.1132], ["Ga", 0.0, 0.0, 0.1132], ["Ga", 0.1667, 0.3333, 0.1132], ["Ga", 0.3333, 0.6667, 0.1132], ["Ga", 0.3333, 0.1667, 0.1132], ["Ga", 0.5, 0.5, 0.1132], ["Ga", 0.6667, 0.8333, 0.1132], ["Ga", 0.5, 0.0, 0.1132], ["Ga", 0.6667, 0.3333, 0.1132], ["Ga", 0.8333, 0.6667, 0.1132], ["Ga", 0.8333, 0.1667, 0.1132], ["N", 0.1667, 0.6667, 0.1272], ["N", 0.3333, 1.0, 0.1272], ["N", 0.1667, 0.1667, 0.1272], ["N", 0.3333, 0.5, 0.1272], ["N", 0.5, 0.8333, 0.1272], ["N", 0.5, 0.3333, 0.1272], ["N", 0.6667, 0.6667, 0.1272], ["N", 0.8333, 1.0, 0.1272], ["N", 0.6667, 0.1667, 0.1272], ["N", 0.8333, 0.5, 0.1272], ["N", 0.0, 0.8333, 0.1272], ["N", 1.0, 0.3333, 0.1272], ["Ga", 0.1667, 0.6667, 0.1699], ["Ga", 0.3333, 1.0, 0.1699], ["Ga", 0.1667, 0.1667, 0.1699], ["Ga", 0.3333, 0.5, 0.1699], ["Ga", 0.5, 0.8333, 0.1699], ["Ga", 0.5, 0.3333, 0.1699], ["Ga", 0.6667, 0.6667, 0.1699], ["Ga", 0.8333, 1.0, 0.1699], ["Ga", 0.6667, 0.1667, 0.1699], ["Ga", 0.8333, 0.5, 0.1699], ["Ga", 0.0, 0.8333, 0.1699], ["Ga", 1.0, 0.3333, 0.1699], ["N", 0.0, 0.5, 0.1838], ["N", 0.1667, 0.8333, 0.1838], ["N", 0.0, 0.0, 0.1838], ["N", 0.1667, 0.3333, 0.1838], ["N", 0.3333, 0.6667, 0.1838], ["N", 0.3333, 0.1667, 0.1838], ["N", 0.5, 0.5, 0.1838], ["N", 0.6667, 0.8333, 0.1838], ["N", 0.5, 0.0, 0.1838], ["N", 0.6667, 0.3333, 0.1838], ["N", 0.8333, 0.6667, 0.1838], ["N", 0.8333, 0.1667, 0.1838], ["Ga", 0.0, 0.5, 0.2265], ["Ga", 0.1667, 0.8333, 0.2265], ["Ga", 0.0, 0.0, 0.2265], ["Ga", 0.1667, 0.3333, 0.2265], ["Ga", 0.3333, 0.6667, 0.2265], ["Ga", 0.3333, 0.1667, 0.2265], ["Ga", 0.5, 0.5, 0.2265], ["Ga", 0.6667, 0.8333, 0.2265], ["Ga", 0.5, 0.0, 0.2265], ["Ga", 0.6667, 0.3333, 0.2265], ["Ga", 0.8333, 0.6667, 0.2265], ["Ga", 0.8333, 0.1667, 0.2265], ["N", 0.1667, 0.6667, 0.2404], ["N", 0.3333, 1.0, 0.2404], ["N", 0.1667, 0.1667, 0.2404], ["N", 0.3333, 0.5, 0.2404], ["N", 0.5, 0.8333, 0.2404], ["N", 0.5, 0.3333, 0.2404], ["N", 0.6667, 0.6667, 0.2404], ["N", 0.8333, 1.0, 0.2404], ["N", 0.6667, 0.1667, 0.2404], ["N", 0.8333, 0.5, 0.2404], ["N", 0.0, 0.8333, 0.2404], ["N", 1.0, 0.3333, 0.2404], ["H", 0.3333, 1.0, 0.2627], ["H", 0.1667, 0.1667, 0.2627], ["H", 0.3333, 0.5, 0.2627], ["H", 0.5, 0.8333, 0.2627], ["H", 0.6667, 0.6667, 0.2627], ["H", 0.6667, 0.1667, 0.2627], ["H", 0.8333, 0.5, 0.2627], ["H", 0.0, 0.8333, 0.2627], ["H", 1.0, 0.3333, 0.2627], ["N", 0.0805, 0.7812, 0.8519], ["N", 0.0214, 0.1316, 0.7997], ["N", 0.0378, 0.8217, 0.7046], ["N", 0.14, 0.8421, 0.9534], ["Si", 0.2257, 0.3813, 0.8054], ["N", 0.5335, 0.4668, 0.9593], ["N", 0.9562, 0.962, 0.656], ["N", 0.0035, 0.5473, 0.9597], ["N", 0.9593, 0.344, 0.9076], ["N", 0.0271, 0.1522, 0.7014], ["N", 0.6901, 0.3335, 0.6507], ["Si", 0.8349, 0.51, 0.7681], ["Si", 0.0709, 0.9018, 0.8317], ["N", 0.7241, 0.3429, 0.7541], ["N", 0.9461, 0.1756, 0.748], ["Si", 0.2892, 0.7468, 0.7278], ["N", 0.8904, 0.1729, 0.8554], ["Si", 0.9789, 0.4959, 0.8946], ["Si", 0.6291, 0.7948, 0.901], ["Si", 0.0637, 0.0092, 0.7849], ["N", 0.1632, 0.327, 0.9529], ["N", 0.7722, 0.604, 0.8605], ["N", 0.3843, 0.3409, 0.7966], ["Si", 0.9729, 0.8285, 0.9439], ["Si", 0.3207, 0.4696, 0.8612], ["Si", 0.542, 0.1565, 0.8376], ["N", 0.8558, 0.2859, 0.6989], ["Al", 0.0568, 0.0352, 0.8923], ["Si", 0.175, 0.9374, 0.7266], ["Si", 0.5263, 0.3185, 0.9452], ["N", 0.6549, 0.6665, 0.8067], ["N", 0.6834, 0.699, 0.7029], ["Si", 0.8622, 0.0128, 0.9407], ["Al", 0.1205, 0.6444, 0.8408], ["N", 0.4005, 0.0339, 0.9048], ["N", 0.3128, 0.6907, 0.6533], ["Si", 0.1365, 0.5603, 0.7742], ["Si", 0.3428, 0.0158, 0.6671], ["N", 0.4103, 0.1774, 0.853], ["N", 0.1803, 0.8749, 0.6526], ["Si", 0.0093, 0.8417, 0.6685], ["Al", 0.1461, 0.6916, 0.6636], ["N", 0.9552, 0.4858, 0.8551], ["N", 0.9999, 0.562, 0.756], ["N", 0.254, 0.3253, 0.742], ["N", 0.7607, 0.9632, 0.8177], ["N", 0.5837, 0.0641, 0.7444], ["Si", 0.8129, 0.6891, 0.794], ["N", 0.1375, 0.6369, 0.9069], ["Si", 0.3977, 0.1778, 0.8899], ["N", 0.4506, 0.8303, 0.7083], ["Si", 0.9592, 0.3456, 0.6648], ["N", 0.633, 0.6444, 0.9101], ["N", 0.219, 0.3212, 0.8402], ["Si", 0.5444, 0.603, 0.6807], ["Si", 0.4662, 0.823, 0.6704], ["Al", 0.2817, 0.026, 0.9343], ["Si", 0.4726, 0.1241, 0.7257], ["N", 0.9613, 0.1216, 0.9117], ["Si", 0.6938, 0.1527, 0.9439], ["Al", 0.3479, 0.0301, 0.7808], ["N", 0.6562, 0.8253, 0.8654], ["N", 0.1231, 0.355, 0.6574], ["Al", 0.6619, 0.5046, 0.8935], ["N", 0.5632, 0.7257, 0.9655], ["Si", 0.8012, 0.4872, 0.8405], ["Si", 0.4867, 0.5161, 0.8116], ["N", 0.8519, 0.1782, 0.6506], ["N", 0.3041, 0.4721, 0.8979], ["Si", 0.8803, 0.1514, 0.7143], ["Si", 0.6593, 0.1857, 0.7759], ["Al", 0.6415, 0.8268, 0.7922], ["N", 0.4989, 0.8219, 0.8136], ["Si", 0.617, 0.9185, 0.84], ["Si", 0.525, 0.998, 0.8935], ["N", 0.5214, 0.3329, 0.9076], ["N", 0.1605, 0.6458, 0.701], ["Al", 0.3027, 0.6428, 0.8952], ["Si", 0.661, 0.6666, 0.7402], ["Si", 0.6024, 0.9223, 0.73], ["Si", 0.1574, 0.6863, 0.9437], ["N", 0.3197, 0.7251, 0.9575], ["N", 0.8909, 0.6919, 0.6514], ["Al", 0.2393, 0.5302, 0.6783], ["Si", 0.4022, 0.3314, 0.7588], ["N", 0.385, 0.1743, 0.9591], ["Si", 0.8608, 0.1798, 0.8911], ["Al", 0.83, 0.5169, 0.6649], ["Si", 0.0985, 0.176, 0.7349], ["Al", 0.2993, 0.2087, 0.8284], ["N", 0.5939, 0.7777, 0.6578], ["N", 0.8514, 0.534, 0.9081], ["N", 0.991, 0.5057, 0.652], ["N", 0.3601, 0.5504, 0.8013], ["N", 0.7896, 0.643, 0.7577], ["Si", 0.5049, 0.8315, 0.9464], ["Si", 0.5381, 0.3144, 0.6665], ["Al", 0.945, 0.722, 0.8815], ["N", 0.5206, 0.1204, 0.8004], ["Si", 0.7543, 0.3554, 0.717], ["N", 0.4881, 0.5157, 0.8491], ["Si", 0.9211, 0.0601, 0.8333], ["N", 0.3851, 0.542, 0.6976], ["Si", 0.9543, 0.2287, 0.7824], ["N", 0.9775, 0.8555, 0.9078], ["N", 0.0166, 0.9993, 0.8523], ["Al", 0.2832, 0.3328, 0.9225], ["N", 0.8286, 0.5157, 0.7039], ["N", 0.3246, 0.0271, 0.7035], ["N", 0.6967, 0.3111, 0.8432], ["N", 0.8111, 0.2281, 0.7953], ["N", 0.6933, 0.1273, 0.9065], ["N", 0.8197, 0.6604, 0.9574], ["N", 0.8558, 0.1665, 0.9574], ["N", 0.2843, 0.6176, 0.8538], ["N", 0.9562, 0.8473, 0.8007], ["Si", 0.3438, 0.6797, 0.8178], ["Al", 0.7587, 0.8668, 0.6826], ["Si", 0.6325, 0.6354, 0.9471], ["N", 0.5404, 0.4738, 0.6581], ["N", 0.5584, 0.0035, 0.9595], ["N", 0.0941, 0.3928, 0.7882], ["N", 0.2405, 0.1511, 0.9061], ["Si", 0.3488, 0.5072, 0.7346], ["N", 0.1084, 0.0314, 0.748], ["Al", 0.6855, 0.1611, 0.6716], ["N", 0.6415, 0.8149, 0.7521], ["N", 0.7076, 0.9042, 0.9285], ["N", 0.2522, 0.8651, 0.7485], ["N", 0.9587, 0.9606, 0.9604], ["Al", 0.8461, 0.2864, 0.8347], ["N", 0.4943, 0.9903, 0.6569], ["N", 0.8279, 0.5456, 0.8048], ["Al", 0.6592, 0.6767, 0.8492], ["N", 0.502, 0.5109, 0.7471], ["N", 0.5863, 0.2451, 0.6995], ["Si", 0.8456, 0.5133, 0.9456], ["N", 0.3871, 0.175, 0.6524], ["N", 0.5546, 0.0197, 0.8562], ["N", 0.1944, 0.6688, 0.8039], ["Si", 0.0131, 0.2767, 0.9354], ["Al", 0.9983, 0.6391, 0.7197], ["N", 0.7311, 0.0018, 0.7024], ["N", 0.4737, 0.8158, 0.9068], ["N", 0.2754, 0.6063, 0.7481], ["N", 0.6969, 0.3286, 0.9554], ["N", 0.2074, 0.0315, 0.8068], ["Al", 0.0179, 0.1509, 0.6638], ["N", 0.4132, 0.185, 0.7525]]}, "definitions": "The barrier for holes is the channel's valence edge less the insulator's, and that for electrons is the insulator's conduction edge less the channel's. By our own rule, the glass's valence edge passes over one filled level for every 20 anions, which in oxides usually puts it 0.2 to 0.7 eV under the highest, and with nitrogen can put it further. Its conduction edge passes over up to as many empty levels that are spread over fewer than ten atoms.", "run_times": ["r²SCAN and HSE06 on the channel's crystal (4 atoms): 11 s on 16 vCPUs (Intel Xeon).", "melt, quench and vibrations of the glass with PET-MAD, 6 runs (134 atoms): 1,958 to 2,978 s each on 4 vCPUs (AMD EPYC, Intel Xeon).", "r²SCAN relaxation of the glass in the DFT code, 6 runs (134 atoms): 81 to 222 s each on 16 vCPUs (AMD EPYC, Intel Xeon).", "levels of the glass in the DFT code, once with HSE06 and twice with dielectric-dependent PBE0, 6 runs (134 atoms): 205 to 304 s each on 16 vCPUs (AMD EPYC).", "melt and quench of the insulator on the channel with PET-MAD, 10 runs (317 atoms): 1,089 to 10,343 s each on 16 vCPUs (AMD EPYC, Intel Xeon).", "r²SCAN relaxation of the stack in the DFT code, 10 runs (407 atoms): 292 to 1,102 s each on 16 vCPUs (AMD EPYC, Intel Xeon)."]}